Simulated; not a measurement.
{"material": "amorphous Zn₇₈In₁₄Sn₈ oxide", "nominal_atomic_percent": {"In": 6.51, "O": 53.49, "Sn": 3.72, "Zn": 36.28}, "how_its_cells_were_made": "The learned potential PET-MAD-S 1.6 cooled 6 melts of about 100 atoms (starting temperature 2400 to 2600 K) at 52 to 170 K/ps, with its pressure corrected to DFT's, to 45% of their starting temperature, and then to 300 K in a few ps. VASP, in r²SCAN+rVV10 without spin, then relaxed each glass's atoms and volume at 0 K. Springs kept the hot anions from pairing. So fast a quench leaves more disorder than a real glass has, and the composition may really crystallise or unmix.", "cell": "Number 6 of 6. One cell's values scatter about the glass's.", "atoms_in_the_cell": {"In": 6, "O": 53, "Sn": 4, "Zn": 36}, "structure": {"method": "A learned potential's quench, last relaxed in r²SCAN+rVV10 by our DFT code.", "cubic_cell_side_angstrom": 10.708, "positions_angstrom": {"In": [[9.7, 5.2, 4.23], [6.89, 1.51, 7.38], [5.25, 8.81, 6.57], [4.18, 3.95, 0.14], [4.32, 3.77, 7.31], [2.14, 9.75, 5.39]], "O": [[6.01, 0.21, 8.94], [2.4, 3.39, 9.9], [8.03, 5.45, 10.52], [5.89, 6.94, 2.36], [4.21, 1.81, 0.82], [7.8, 4.36, 4.83], [8.04, 2.18, 9.04], [3.24, 5.44, 1.27], [1.1, 9.26, 7.29], [5.13, 5.9, 10.18], [9.12, 3.89, 2.54], [2.17, 6.55, 9.43], [8.46, 1.49, 5.75], [6.4, 1.74, 3.54], [6.51, 8.15, 8.33], [4.28, 8.89, 0.44], [9.11, 9.3, 6.76], [5.19, 3.06, 9.02], [4.48, 5.81, 7.22], [2.44, 3.42, 6.51], [0.52, 8.33, 4.73], [9.3, 6.34, 5.94], [5.57, 2.54, 6.19], [9.82, 7.34, 8.55], [1.81, 0.31, 1.53], [8.05, 9.22, 3.78], [0.17, 3.57, 5.23], [10.04, 9.68, 1.9], [7.3, 4.99, 7.96], [3.53, 8.12, 5.43], [0.15, 5.91, 0.5], [10.56, 1.74, 0.06], [9.11, 10.14, 9.49], [6.21, 10.57, 5.96], [1.36, 6.37, 6.55], [0.93, 0.56, 4.71], [1.22, 9.14, 10.35], [4.27, 10.58, 3.37], [2.74, 0.76, 9.07], [3.63, 2.51, 4.0], [8.93, 6.71, 2.92], [3.46, 5.38, 4.26], [3.88, 8.59, 8.19], [1.47, 2.9, 2.53], [0.98, 5.48, 3.64], [2.43, 7.71, 2.53], [9.29, 1.33, 3.01], [0.27, 1.5, 7.61], [6.79, 0.17, 1.14], [6.34, 7.19, 5.46], [6.2, 3.75, 0.89], [10.5, 4.33, 8.58], [3.48, 0.44, 6.22]], "Sn": [[10.53, 7.75, 6.61], [2.07, 3.77, 4.26], [4.86, 1.14, 4.86], [8.1, 2.63, 3.99]], "Zn": [[8.26, 10.48, 2.31], [7.47, 5.7, 6.2], [10.46, 1.71, 5.72], [5.27, 9.15, 9.51], [9.9, 8.34, 3.29], [0.39, 0.31, 2.93], [0.76, 4.51, 6.93], [7.19, 7.47, 3.65], [3.62, 6.99, 10.66], [10.01, 2.5, 9.04], [9.14, 5.53, 1.35], [1.48, 6.05, 1.85], [2.25, 1.56, 7.34], [2.01, 6.95, 4.52], [4.08, 6.53, 2.65], [6.46, 5.78, 0.96], [5.96, 6.28, 8.53], [10.53, 10.4, 0.17], [8.1, 10.21, 5.37], [5.16, 9.9, 1.84], [10.41, 2.67, 1.79], [10.29, 10.46, 7.89], [8.99, 5.56, 8.79], [7.61, 0.52, 10.11], [2.87, 6.93, 7.66], [0.46, 7.44, 9.97], [1.86, 1.66, 10.62], [7.04, 3.79, 9.73], [1.22, 4.84, 9.89], [8.31, 8.63, 8.53], [4.69, 6.27, 5.32], [2.35, 9.18, 1.31], [5.98, 2.0, 1.66], [4.52, 1.26, 9.63], [3.04, 1.5, 2.44], [2.36, 9.59, 8.83]]}}, "density": {"method": "The volume that VASP's r²SCAN+rVV10 gave after the learned potential's quench.", "known_error": "It was 4% from the measured density (root mean square) in 45 oxide glasses and dense films.", "g_per_cm3": 5.9}, "thermal_conductivity": {"method": "Calculated by the harmonic theory of Allen and Feldman, in r²SCAN+rVV10 without spin, by our plane-wave PAW DFT code. That relaxed the cell's atoms again at its volume, to 0.003 eV/Å, and found its force constants by perturbation theory, at 500 eV and Γ. They were interpolated to 4×4×4 wavevectors, with the long-ranged forces of the Born charges. A mode's diffusivity sums its couplings to the others by the heat flux, and we gave that sum's delta function a Gaussian's standard deviation of 0.94 meV, which is four spacings of the lower half of the modes. The modes have Bose–Einstein statistics, and the structure is frozen at every temperature. Anharmonicity, the long free paths of sound waves, any electrons' heat and a film's interfaces are left out.", "known_error": "It usually reads low, and it failed its check on films. For about 55 bulk oxide glasses at room temperature, it gave a median 0.8 of the measured value, and 0.65 to 1.1 for eight in ten. About a quarter of those were measured as diffusivities, which we multiplied by our own heat capacities. For 19 oxide and nitride films the median was 0.8 too, but that range was 0.5 to 1.6, and it predicted the changes between one laboratory's films no better than assuming none. In–Zn and In–Ga–Zn oxides read 0.45 to 0.75, and no oxide of Hf or Zr could be checked. Other temperatures are nearly unchecked, and the cold values can be much lower still, as Si₃N₄'s was at 100 K.", "cautions": ["Some of these results are doubtful; see the notes after them."], "at_300_k_w_per_m_k": 0.788, "along_x_y_and_z_at_300_k_w_per_m_k": [0.813, 0.776, 0.776], "by_temperature_w_per_m_k": {"100 K": 0.477, "150 K": 0.607, "200 K": 0.692, "250 K": 0.75, "300 K": 0.788, "400 K": 0.835, "500 K": 0.859, "600 K": 0.874}, "notes_on_the_results": {"cautions": ["In this cell, the Bragg reflections are near or over our limit for a glass, so there may be some crystalline order."]}}, "dielectric_response": {"method": "Perturbation theory in r²SCAN+rVV10 by our DFT code, on a shifted 2×2×2 mesh, with the ions' part from the harmonic modes at Γ. One soft mode can dominate that part in a cell.", "known_error": "These weren't themselves checked against measurements. In 356 oxide cells both constants were a median 2% above those of a method in VASP, whose static constant erred by about 25% against measured oxides. That one was 1.6 to 1.8 times too high for five of nine films with much La or Zr, and only 0.4 to 0.6 of the four highest measured constants, those of Nb₂O₅, SrTa₂O₆, LaLuO₃ and a bismuth borate.", "electronic_dielectric_constant": 4.37, "static_dielectric_constant": 12.4, "mean_born_charges_e": {"In": 3.17, "O": -2.09, "Sn": 3.98, "Zn": 2.1}}, "notes_on_the_results": {"remarks": ["2 of the 6 melts showed Bragg peaks at first, and ended amorphous only when cooled again, faster."]}, "run_times": ["r²SCAN+rVV10 relaxation, perturbation theory with a field and Allen–Feldman sums in our DFT code (99 atoms): 639 s on 16 vCPUs (AMD EPYC)."]}